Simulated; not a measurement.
{"formula": "CaU2Si2O10(OH)2·5H2O", "space_group": "P2_1", "property": "band gap", "method": {"name": "HSE06, without phonons or spin–orbit coupling, but for the values that name the coupling", "program": "dft", "known_error": ""}, "notes": ["The change that spin–orbit coupling makes to the gap is from HSE06 made self-consistent with it.", "HSE06's band edges weren't searched for again with the coupling, so its gap with that may really be narrower.", "Coordinates of k are in the reciprocal axes of the conventional cell."], "caution": "The crystal's structure or ground state is in some doubt; see the notes after the results.", "structure": {"cell": {"a": 6.676, "b": 7.012, "c": 15.834, "beta": 97.88}, "sites": [["Ca", "2a", 0.2319, 0.0074, 0.2322], ["U", "2a", 0.3637, 0.899, 0.9937], ["U", "2a", 0.3655, 0.9654, 0.4952], ["H", "2a", 0.0322, 0.5325, 0.6279], ["H", "2a", 0.03, 0.3357, 0.3404], ["H", "2a", 0.1483, 0.3358, 0.8231], ["H", "2a", 0.0761, 0.3443, 0.1218], ["H", "2a", 0.1843, 0.5903, 0.7095], ["H", "2a", 0.1762, 0.1208, 0.71], ["H", "2a", 0.2148, 0.4376, 0.1973], ["H", "2a", 0.265, 0.606, 0.3062], ["H", "2a", 0.2835, 0.0696, 0.7999], ["H", "2a", 0.4197, 0.7469, 0.7932], ["H", "2a", 0.4332, 0.7665, 0.6959], ["H", "2a", 0.4585, 0.6587, 0.2652], ["Si", "2a", 0.1582, 0.3999, 0.9628], ["Si", "2a", 0.1578, 0.4639, 0.4674], ["O", "2a", 0.0276, 0.8963, 0.9826], ["O", "2a", 0.026, 0.9725, 0.477], ["O", "2a", 0.0407, 0.5818, 0.6869], ["O", "2a", 0.0672, 0.4063, 0.8603], ["O", "2a", 0.0769, 0.4595, 0.3639], ["O", "2a", 0.1516, 0.317, 0.1782], ["O", "2a", 0.264, 0.1734, 0.7583], ["O", "2a", 0.3107, 0.6635, 0.2561], ["O", "2a", 0.3147, 0.2218, 0.9806], ["O", "2a", 0.3124, 0.6436, 0.4819], ["O", "2a", 0.3146, 0.2901, 0.4957], ["O", "2a", 0.3147, 0.5746, 0.9901], ["O", "2a", 0.357, 0.8889, 0.8777], ["O", "2a", 0.357, 0.984, 0.3799], ["O", "2a", 0.375, 0.9161, 0.1091], ["O", "2a", 0.3807, 0.9441, 0.6103], ["O", "2a", 0.4424, 0.6741, 0.7426]], "relaxed_in": "r²SCAN", "starting_structure": "a measured one from the Crystallography Open Database"}, "values": {"band_gap_eV": 3.97, "gap_type": "indirect", "valence_top_at": "zone-boundary point k = (0.5, 0, 0)", "conduction_bottom_at": "Γ", "least_direct_gap_eV": 4.0, "least_direct_gap_at": "zone-boundary point k = (0.5, 0, 0)", "band_gap_with_spin_orbit_eV": 3.74, "gap_type_with_spin_orbit": "indirect, but nearly direct", "least_direct_gap_with_spin_orbit_eV": 3.75}, "ground_state": {"method": "r²SCAN", "program": "dft", "energy_above_hull_meV_per_atom": 0, "band_gap_eV": 2.37, "band_gap_with_spin_orbit_eV": 2.06, "magnetic_order": "none"}, "notes_on_the_results": {"notes": ["A uranyl group also absorbs light from about 2.5 eV (Skrodzki et al., 2018, Sci. Rep. 8, 11629), by an excitation within the group, which a band gap leaves out.", "The remaining notes are on the crystal's structure and ground state.", "The ground state's band edges weren't searched for again with spin–orbit coupling, so its gap with that may be too wide."]}, "run_times": {"this_property": ["HSE06 single point with band energies (68 atoms, 18 k-points, bands at 6 k-points): 4.7 min on 32 vCPUs (AMD EPYC).", "HSE06 single point with band energies (68 atoms, 9 k-points, bands at 1 k-point): 4.4 min on 16 vCPUs (Intel Xeon).", "HSE06+SOC single point with band energies (68 atoms, 9 k-points, bands at 1 k-point): 13 min on 32 vCPUs (AMD EPYC).", "Together these used 11 vCPU-hours."]}}